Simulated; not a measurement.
{"formula": "EuZn2P2", "space_group": "P-3m1", "property": "relaxed structure and ground state", "method": {"name": "optB88-vdW", "program": "VASP 6.6.1", "in_general": "The crystal is relaxed with density functional theory in VASP, a plane-wave PAW code, using optB88-vdW, a nonlocal van der Waals functional, with spin. DFT starts from a learned potential's guess (PET-MAD or PET-OMat) where that lies near the starting structure, and from the starting structure too where the guess goes far. A few collinear magnetic orders are tried wherever a moment survives, and the relaxation keeps the starting symmetry unless such an order lowers it. All this is at 0 K, for perfectly ordered crystals, without zero-point energy, spin–orbit coupling or a Hubbard U. VASP gives the energies, forces and stresses, and our own optimiser moves the atoms and the cell, with the stress corrected for the finite cutoff."}, "caution": "Some of these results are doubtful; see the notes after them.", "structure": {"cell": {"a": 4.089, "c": 6.848}, "sites": [["Eu", "1a", 0, 0, 0], ["Zn", "2d", "1/3", "2/3", 0.3637], ["P", "2d", "1/3", "2/3", 0.7342]], "relaxed_in": "optB88-vdW", "starting_structure": "a calculated one from the Materials Project", "before_relaxation": {"space_group": "P-3m1", "cell": {"a": 4.064, "c": 6.911}, "sites": [["Eu", "1a", 0, 0, 0], ["Zn", "2d", "1/3", "2/3", 0.3659], ["P", "2d", "1/3", "2/3", 0.7298]]}}, "values": {"volume_Å3_per_atom": 19.83, "density_g_per_cm3": 5.77, "formation_energy_eV_per_atom": -0.781, "band_gap_eV": 0.0, "magnetic_order": "ferromagnetic", "net_spin_moment_μB_per_formula_unit": 6.99, "largest_atomic_spin_moment_μB": 6.72}, "notes_on_the_results": {"notes": ["Relaxed EuZn₂P₂: space group P-3m1, 5 atoms in the primitive cell, 19.83 Å³ per atom, 5.77 g/cm³", "Neighbours: Eu has 6 P at 2.98 Å and 6 Zn at 3.43 Å [EuP₆ octahedron, angles 87 to 93°]. Zn has 4 P (3 at 2.45 and 1 at 2.54 Å), 3 Zn at 3.01 Å and 3 Eu at 3.43 Å [ZnP₄ tetrahedron, angles 106 to 113°]. P has 4 Zn (3 at 2.45 and 1 at 2.54 Å) and 3 Eu at 2.98 Å.", "Formation energy: −0.781 eV per atom, from bcc Eu (space group Im-3m, antiferromagnetic in optB88-vdW), hcp Zn (space group P6_3/mmc) and black P (space group Cmce; measured enthalpies usually start from red P or else from white P, which lies higher).", "Magnetism: undecided, since the lowest states are too close to rank with confidence. One has opposed spins and no net moment, and the results here are for another, which is ferromagnetic, with a net moment of 6.99 μB per formula unit (μ₀M = 0.822 T). The moments within atomic spheres, whose radii are about 0.4 of each atom's shortest bond and so grow with it, are Eu 6.72 μB.", "This is the lowest state found from seven collinear starts. On the structure relaxed from parallel spins, rougher runs with fewer k-points give the states these energies in meV per Eu, by the share of Eu–Eu pairs that are opposed: parallel, 0; none at 4.09 Å, all at 6.85 Å and none at 7.08 Å, +5.8; 1/3 at 4.09 Å, none at 6.85 Å and 2/3 at 7.08 Å, +18.7; 2/3 at 4.09 Å, all at 6.85 Å and 2/3 at 7.08 Å, +26. With each relaxed and with the full k-points, the best other state lies 5.3 meV per Eu higher. The list leaves out further states, from +26 up.", "Band gap (optB88-vdW): none, as the valence and conduction bands overlap, by at least 0.37 eV. The density of states at the Fermi level, averaged over about 0.1 eV, is 0.20 per eV per atom. Its spin polarisation is 91%, in favour of the majority spin. It is on the verge of being a half-metal, and isn't counted as one: the minority spin has a gap of 0.84 eV, with the Fermi level within 0.05 eV of its upper edge. But optB88-vdW puts europium's filled 4f states too high, which often closes a gap, and makes what is said of the two spins unreliable. The electrons here nearly fill whole bands, so the real crystal may well be a semiconductor."], "on_the_method": {"caveats": ["The density of states at the Fermi level, averaged over about 0.1 eV, is 0.20 per eV per atom. Its spin polarisation is 91%, in favour of the majority spin. It is on the verge of being a half-metal, and isn't counted as one: the minority spin has a gap of 0.84 eV, with the Fermi level within 0.05 eV of its upper edge. But optB88-vdW puts europium's filled 4f states too high, which often closes a gap, and makes what is said of the two spins unreliable."]}}, "run_times": {"this_calculation": ["VASP, optB88-vdW single point, 7 runs (spin-polarised): from 39 s (5 atoms, 75 k-points, light settings) to 4.7 min (10 atoms, 288 k-points) on 16 vCPUs, summing to 15 min.", "VASP, optB88-vdW single point, 3 runs (20 atoms, 72 k-points, spin-polarised, light settings): 5.1 to 5.7 min each on 32 vCPUs, summing to 16 min.", "The learned potential PET-OMat, finite-difference Hessian to precondition DFT's relaxation, 2 runs: 12 s (5 atoms) and 14 s (10 atoms) on 4 vCPUs (AMD EPYC).", "VASP, optB88-vdW relaxation, 2 runs (spin-polarised): 2.5 min (5 atoms, 243 k-points, 3 steps) and 13 min (10 atoms, 288 k-points, 6 steps) on 16 vCPUs (AMD EPYC).", "VASP, optB88-vdW single point with band energies (5 atoms, 576 k-points, bands at 634 k-points, spin-polarised): 8.1 min on 16 vCPUs (AMD EPYC).", "Together these used 19 vCPU-hours."]}}